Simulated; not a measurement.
{"material": "amorphous Zr₄₀Al₃₄Hf₂₆ oxide", "family": "amorphous high-κ oxides", "design": {"base": "Zr", "second": "Hf", "second_percent": 26, "third": "Al", "third_percent": 34, "fourth": null, "fourth_percent": 0, "nitrogen": 0}, "nominal_atomic_percent": {"Al": 12.01, "Hf": 9.19, "O": 64.66, "Zr": 14.13}, "method": "One cell of this glass, which learned potentials quenched from the melt and DFT then relaxed. One cell's values scatter about the glass's. Springs kept the hot anions from pairing. So fast a quench leaves more disorder than a real glass has, and the composition may really crystallise or unmix. VASP then calculated the cells in r²SCAN+rVV10 at one k-point, without spin. A cell counts as relaxed if no force is over 0.15 eV/Å. A learned potential proposes how the ions follow a strain or a field, and directions in which it slides are pinned. That can leave one cell's modulus a fifth too high. The moduli are Voigt's averages, an upper bound. Neighbours are counted within 1.32 times the cation's usual distance to its three nearest anions, and their means are over the cations. The mean bond length averages each kind of bond's median. The formation energy is from the elements' crystals and molecules, whose runs had their own cutoff and k-meshes, with no correction. The electrons' responses are plain r²SCAN's. The spectrum is of independent electrons on a finer mesh, with the empty bands raised by HSE06's shift. Tauc's line is fitted where α is 30,000 to 200,000 per cm, and no gap is given where it ends well below the cells' lowest transitions. The index is at 633 nm, from ε∞ in a finite field, with that spectrum's dispersion.", "check_against_measurements": {"summary": "Against measurements on dense films and bulk glasses of oxides and oxynitrides, this method's mean error, and its root-mean-square error in a change, were: density 1% low and 5% (45 cases); Young's modulus 18% low and 21% (29 cases); index 1% high and 3% (34 cases); dielectric constant κ 3% low and 37% (76 cases); Tauc gap 13% low and 23% (31 cases, and 1 with no value). Over amorphous materials of all sorts, they were 1% high and 2% for 50 bond lengths, and 1% high and 13% for 53 coordination numbers. No formation energy or thermal conductivity was compared.", "properties": {"density": {"bar": "met", "least_change_taken_as_resolved": "12%"}, "Young's modulus": {"bar": "missed, with an error in a change of 21% (23% among films), against a bar of 11% and 64% for predicting no change", "least_change_taken_as_resolved": "26%"}, "refractive index": {"bar": "missed, with an error in a change of 4.1% among films, against a bar of 3.5% and 19% for predicting no change", "least_change_taken_as_resolved": "7%"}, "dielectric constant κ": {"bar": "missed, with an error in a change of 37% (45% among films), against a bar of 15% and 90% for predicting no change", "least_change_taken_as_resolved": "57%"}, "Tauc gap": {"bar": "missed, with an error in a change of 23%, against a bar of 9% and 39% for predicting no change", "least_change_taken_as_resolved": "26%"}, "mean bond length": {"bar": "missed, with an error in a change of 2.7% among films, against a bar of 2% and 22% for predicting no change", "least_change_taken_as_resolved": "4%"}, "mean coordination number": {"bar": "missed, with an error in a change of 13% (15% among films), against a bar of 10% and 69% for predicting no change", "least_change_taken_as_resolved": "17%"}}}, "known_limit": "In the comparison with measurements, five of nine films with much La or Zr had a calculated κ of 1.6 to 1.8 times the measured one, though two of LaLuO₃ had a third too little. So a rise in κ that comes from adding either may not be real.", "atoms_in_the_cell": {"Al": 12, "Hf": 9, "O": 64, "Zr": 14}, "density_g_per_cm3": 5.866, "youngs_modulus_gpa": 127.701, "mean_coordination": 5.657, "mean_bond_length_angstrom": 2.023, "formation_energy_ev_per_atom": -3.532, "static_dielectric_constant": 15.503, "refractive_index": 2.001, "tauc_gap_ev": 5.43, "bulk_modulus_gpa": 113.887, "shear_modulus_gpa": 48.625, "electronic_dielectric_constant": 3.892, "hse06_gap_between_levels_at_gamma_ev": 5.074, "failures": [], "structure_from_the_learned_potential": {"cubic_cell_side_angstrom": 10.639, "positions_angstrom": {"Al": [[10.324, 7.812, 9.339], [3.937, 5.69, 1.595], [9.648, 3.78, 0.376], [5.954, 6.41, 9.956], [10.278, 0.299, 8.656], [7.2, 5.328, 1.378], [3.433, 3.555, 3.644], [10.01, 5.422, 2.91], [2.148, 10.613, 9.438], [8.898, 1.454, 2.02], [5.331, 8.552, 2.397], [8.502, 5.446, 9.202]], "Hf": [[1.97, 1.635, 6.361], [1.884, 2.202, 0.949], [1.428, 5.143, 9.678], [5.093, 0.831, 1.772], [9.978, 5.295, 6.5], [0.281, 9.954, 1.324], [6.674, 4.623, 6.859], [2.827, 10.387, 3.817], [5.198, 1.562, 6.565]], "O": [[9.353, 8.41, 4.054], [7.238, 8.813, 5.344], [2.534, 3.391, 5.229], [1.343, 7.223, 9.301], [9.999, 9.252, 8.314], [10.412, 7.221, 6.078], [3.316, 9.454, 8.85], [7.271, 7.065, 0.308], [8.746, 2.16, 0.406], [2.013, 9.461, 0.347], [7.969, 4.465, 0.02], [6.124, 2.97, 8.152], [5.612, 7.177, 3.685], [5.67, 9.671, 0.908], [3.491, 2.514, 7.5], [3.844, 5.196, 3.27], [2.327, 6.216, 5.589], [9.186, 10.435, 5.893], [0.688, 3.332, 10.392], [10.099, 5.439, 10.195], [7.903, 6.197, 5.914], [8.979, 10.293, 2.012], [3.41, 3.524, 0.64], [5.431, 3.353, 5.597], [10.273, 4.705, 4.554], [6.863, 1.035, 5.4], [4.099, 7.558, 1.576], [0.18, 1.395, 2.012], [2.984, 1.431, 9.952], [1.249, 0.53, 7.865], [9.972, 3.866, 2.129], [5.761, 0.446, 8.122], [0.655, 6.57, 2.874], [8.724, 4.307, 7.797], [7.02, 1.171, 2.569], [4.694, 8.458, 6.35], [6.753, 5.652, 8.633], [7.896, 3.51, 5.562], [8.458, 6.166, 2.511], [2.549, 5.972, 0.5], [9.838, 8.506, 0.288], [1.943, 3.209, 2.738], [6.886, 4.226, 2.723], [7.162, 8.529, 8.126], [7.784, 10.484, 10.048], [2.728, 8.511, 4.544], [8.99, 1.426, 8.208], [0.047, 2.547, 6.028], [5.669, 1.929, 0.095], [4.77, 7.497, 9.385], [4.765, 9.99, 3.29], [4.701, 2.338, 3.267], [4.827, 5.651, 6.463], [5.459, 5.364, 0.669], [1.079, 9.468, 3.058], [9.265, 6.819, 8.298], [7.147, 8.756, 2.69], [3.343, 4.712, 8.819], [0.469, 0.482, 10.208], [1.396, 1.044, 4.509], [3.009, 0.719, 1.971], [3.621, 0.589, 5.676], [9.031, 1.742, 3.87], [1.018, 4.837, 7.603]], "Zr": [[8.828, 1.802, 6.223], [7.335, 1.65, 9.581], [4.122, 7.077, 5.086], [7.776, 9.014, 0.714], [0.779, 7.768, 4.347], [3.034, 7.891, 10.393], [6.669, 2.793, 3.948], [0.316, 2.74, 3.849], [7.612, 7.159, 4.101], [4.241, 2.963, 9.539], [5.224, 9.082, 8.068], [8.093, 10.17, 4.116], [2.979, 4.728, 6.756], [8.654, 8.418, 6.88]]}}, "structure_relaxed_by_dft": {"cubic_cell_side_angstrom": 10.62, "positions_angstrom": {"Al": [[10.308, 7.79, 9.314], [3.896, 5.537, 1.528], [9.632, 3.765, 0.362], [5.918, 6.369, 9.906], [10.268, 0.306, 8.67], [7.179, 5.297, 1.337], [3.435, 3.533, 3.662], [10.013, 5.426, 2.871], [2.158, 10.612, 9.464], [8.873, 1.428, 2.022], [5.31, 8.502, 2.369], [8.489, 5.426, 9.167]], "Hf": [[1.956, 1.656, 6.373], [1.863, 2.214, 0.969], [1.409, 5.141, 9.636], [5.07, 0.806, 1.747], [9.958, 5.286, 6.478], [0.279, 9.923, 1.345], [6.664, 4.629, 6.827], [2.828, 10.397, 3.829], [5.185, 1.582, 6.568]], "O": [[9.321, 8.364, 4.072], [7.207, 8.782, 5.331], [2.528, 3.391, 5.236], [1.344, 7.207, 9.259], [9.985, 9.244, 8.308], [10.423, 7.209, 6.08], [3.356, 9.484, 8.891], [7.223, 7.009, 0.308], [8.745, 2.142, 0.418], [2.006, 9.429, 0.363], [7.946, 4.413, 10.599], [6.107, 2.988, 8.129], [5.602, 7.165, 3.687], [5.634, 9.628, 0.877], [3.476, 2.538, 7.513], [3.86, 5.15, 3.237], [2.349, 6.215, 5.575], [9.156, 10.429, 5.874], [0.679, 3.324, 10.355], [10.065, 5.438, 10.182], [7.912, 6.176, 5.893], [8.954, 10.252, 2.017], [3.39, 3.582, 0.681], [5.405, 3.359, 5.572], [10.263, 4.725, 4.522], [6.834, 1.041, 5.394], [4.136, 7.456, 1.531], [0.176, 1.38, 2.028], [2.988, 1.466, 9.972], [1.259, 0.541, 7.89], [9.982, 3.866, 2.105], [5.775, 0.483, 8.129], [0.665, 6.589, 2.842], [8.719, 4.277, 7.773], [6.994, 1.138, 2.559], [4.702, 8.483, 6.383], [6.759, 5.656, 8.587], [7.88, 3.513, 5.534], [8.45, 6.14, 2.469], [2.493, 5.961, 0.499], [9.816, 8.48, 0.28], [1.942, 3.193, 2.756], [6.855, 4.219, 2.696], [7.192, 8.534, 8.134], [7.747, 10.485, 10.062], [2.735, 8.522, 4.559], [8.981, 1.418, 8.205], [0.035, 2.56, 6.028], [5.659, 1.941, 0.107], [4.748, 7.461, 9.332], [4.748, 9.949, 3.264], [4.682, 2.297, 3.267], [4.841, 5.658, 6.448], [5.434, 5.262, 0.585], [1.08, 9.477, 3.086], [9.26, 6.793, 8.262], [7.12, 8.72, 2.663], [3.353, 4.747, 8.819], [0.477, 0.492, 10.226], [1.382, 1.06, 4.522], [2.99, 0.725, 1.966], [3.609, 0.615, 5.684], [8.983, 1.77, 3.855], [1.029, 4.819, 7.569]], "Zr": [[8.798, 1.813, 6.228], [7.326, 1.679, 9.566], [4.134, 7.112, 5.102], [7.764, 8.974, 0.697], [0.794, 7.757, 4.347], [3.039, 7.864, 10.387], [6.656, 2.781, 3.924], [0.301, 2.741, 3.851], [7.605, 7.126, 4.07], [4.242, 3.005, 9.549], [5.25, 9.092, 8.105], [8.022, 10.154, 4.115], [2.996, 4.734, 6.751], [8.659, 8.413, 6.848]]}}, "run_times": ["melt and quench on the learned potential PET-MAD-S 1.6 (with VASP's single points, to correct its pressure), 6 runs (99 to 102 atoms): 5,981 to 6,353 s each on 4 vCPUs (AMD EPYC).", "r²SCAN+rVV10 relaxation in VASP, 6 runs (99 to 102 atoms): 266 to 686 s each on 16 vCPUs (AMD EPYC, Intel Xeon).", "r²SCAN response to a field in VASP, 4 runs (99 atoms): 788 to 1,807 s each on 16 vCPUs (AMD EPYC, Intel Xeon).", "r²SCAN+rVV10 force constants in VASP, 4 runs (99 atoms): 469 to 781 s each on 16 vCPUs (AMD EPYC, Intel Xeon).", "r²SCAN+rVV10 elastic constants in VASP, 6 runs (99 to 102 atoms): 662 to 1,732 s each on 16 vCPUs (AMD EPYC, Intel Xeon).", "HSE06 levels in VASP, 4 runs (99 atoms): 210 to 241 s each on 16 vCPUs (AMD EPYC, Intel Xeon).", "r²SCAN optical spectrum in VASP, 4 runs (99 atoms): 498 to 777 s each on 16 vCPUs (Intel Xeon)."]}